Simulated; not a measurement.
{"fragment": "Mo(CH3)F5", "formula": "MoCH3F5", "face": "Mo(111)", "about": "Part of a network of reactions for the thermal atomic layer deposition of Mo on itself. The slab was cut from the crystal at rev-vdW-DF2's lattice (a = 3.149 Å), and is 9.7 Å thick, with its lowest 50% of atoms held. In rev-vdW-DF2 its surface energy is 8% above that of the lowest face that was tried, (110). In rev-vdW-DF2's tests of this slab with Cl, CO and an adatom, a finer k-mesh than the energies' moved an energy of adsorption by up to 0.03 eV (1.5%), a wider cell (where the site was the same) by 0.010 eV (0.6%), and more held layers by 0.06 eV (3.7%), where the percentages are of those energies' mean size.", "method": "Plane-wave PAW DFT. rev-vdW-DF2 made the structures and vibrations, from starts that learned potentials proposed, and r²SCAN+rVV10, optB88-vdW and RPBE are single points on those structures. optB88-vdW is close kin to rev-vdW-DF2, so their agreement shows little, and RPBE has no dispersion, so it binds large fragments too weakly. A star marks what is adsorbed. Each fragment is alone in its cell on a clean face, where a film that grows is crowded and rough. Energies are electronic, with no zero-point energy unless they say so. The slab is Mo84, with its lowest 42 atoms held, in a cell of 1.20 nm² by 27.5 Å, with a dipole correction. Its k-mesh is 2×2 shifted for structures and 3×3 shifted for energies, which are extrapolated from a Gaussian smearing of 0.2 eV. Each energy had a search for lower electronic states. rev-vdW-DF2's also tested for a magnet, and the other methods have spin only where it found one. Free molecules and solids were relaxed in rev-vdW-DF2 too, in cells and meshes of their own, and each method has one cutoff for them and the slab. Atoms count as bonded within 1.22 times the sum of their covalent radii plus 0.1 Å, and hollows of different stacking aren't told apart. Wavenumbers are with the slab held still, so by the reduced mass the stretch of a bond to one of its atoms is too low, by up to about half where that atom is much the lighter.", "search": "The learned potential PET-MAD relaxed 112 starts, which were made by docking it at random sites. It then tried 96 changes to the lowest. Another learned potential relaxed 144 more starts. DFT relaxed 3 of the proposed structures.", "known_errors": ["Against 9 binding energies of H, O and small molecules on Ru, Rh and Ir, derived from measurements, the mean absolute error was 0.33 eV (29% of the mean size) in rev-vdW-DF2, 0.49 (43%) in r²SCAN+rVV10, 0.33 (29%) in optB88-vdW and 0.29 (25%) in RPBE. In rev-vdW-DF2, all of them were too strong. RPBE's error is mostly that of NH₃ and two alkanes, which it binds too weakly or not at all. In rev-vdW-DF2, 7 differences between them of over 0.2 eV (0.61 on average) were 25% off, and 100% had the right sign. So rev-vdW-DF2 missed our pass mark (0.2 eV and 25%, with differences under 50% off and 85% right in sign). Trends between faces are barely tested. No measured case had a halogen, a precursor or a large ligand, or was on Mo or a compound.", "In all 26 whole reactions that were checked against tabulated enthalpies (of metal halides, carbonyls and RuO₄), all four methods put the way from the gaseous precursor to the film too far uphill, by a mean 1.6 to 1.9 eV a molecule (47% to 57% of the mean size). Their spread doesn't show this error, and how it's shared among the steps is unknown.", "A random 75 early fragments were searched again, about three times as hard and from another seed. In rev-vdW-DF2 that found a state over 0.1 eV lower (3% of a mean formation energy) in 6 of them, by at most 0.8 eV. The larger ones among them had had about 50 to 65 starts on PET-MAD, where later ones have 112."], "first_starts_that_became_something_else_on_PET-MAD": {"Mo(CH3)F4* + F*": 41, "Mo(CH3)F3* + 2 F*": 16, "Mo(CH3)F2* + 3 F*": 8, "MoF4* + CH3* + F*": 2}, "formation_energy_eV": {"reaction": "Mo(solid) + CH4(g) + 5 HF(g) → Mo(CH3)F5* + 3 H2(g)", "rev-vdW-DF2": -4.56, "r²SCAN+rVV10": -5.54, "optB88-vdW": -5.12, "RPBE": -2.62, "range": "2.92 eV, 65% of their mean size (0.98 eV without RPBE)", "signs": "agree"}, "in_rev-vdW-DF2": {"bonded": "Mo to 5 Mo; F to 2 Mo (×2); F to 1 Mo (×3)", "bonds_to_the_slab_Å": {"Mo1–Mo(s)": [2.9, 2.91, 3.03, 3.05, 3.28], "F6–Mo(s)": [2.21, 2.34], "F7–Mo(s)": [2.21, 2.33], "F8–Mo(s)": [2.04], "F9–Mo(s)": [2.17], "F10–Mo(s)": [2.04]}, "own_bonds_Å": {"Mo1–C2": 2.16, "Mo1–F6": 2.18, "Mo1–F7": 2.19, "Mo1–F8": 2.07, "Mo1–F9": 2.14, "Mo1–F10": 2.07}, "bader_charge_e": -2.05, "bader_charges_e": {"Mo1": 1.57, "C2": -0.24, "F6": -0.71, "F7": -0.71, "F8": -0.65, "F9": -0.7, "F10": -0.65}, "work_function_eV": {"clean": 4.27, "with_it": 4.71}, "d_band_centre_of_the_bonded_atoms_when_clean_eV": -0.17, "largest_move_of_a_slab_atom_Å": 0.17, "wavenumbers_cm-1": "60 77 118 122 131 147 169 172 198 238 248 283 292 297 334 341 352 365 372 437 450 491 669 731 1132 1385 1389 2937 3036 3052", "poses_and_their_eV_above_it_on_the_structures_mesh": [["Mo to 5 Mo; F to 2 Mo (×2); F to 1 Mo (×3)", 0.0], ["Mo to 5 Mo; F to 2 Mo (×2); F to 1 Mo (×3)", 0.02], ["Mo to 5 Mo; F to 1 Mo (×3); F to 2 Mo (×2)", 0.08]], "structure_Å": "Mo1 0.00 0.00 1.49; C2 -0.27 -0.30 3.61; H3 0.37 0.42 4.14; H4 0.04 -1.33 3.86; H5 -1.32 -0.13 3.86; F6 -2.12 -0.53 1.45; F7 -0.23 -2.17 1.45; F8 1.82 -0.79 2.06; F9 1.41 1.61 1.58; F10 -1.03 1.70 2.06; Mo(s) -0.21 -0.23 -1.52; Mo(s) 1.46 1.68 -0.58; Mo(s) 2.41 -0.80 0.11; Mo(s) -1.93 -2.21 0.03; Mo(s) -1.16 2.29 0.11; Mo(s) -2.75 0.26 -0.66; Mo(s) 0.63 -2.68 -0.66"}, "run_times": ["a search for a fragment's poses with the learned potential PET-MAD (94 atoms): 1,050 s on 16 vCPUs (Intel Xeon).", "relaxations with a learned potential, and not DFT (94 atoms): 22 s on one shared H100.", "rev-vdW-DF2 relaxation of a slab, 4 runs (84 to 94 atoms): 71 to 440 s each on 16 vCPUs (AMD EPYC, Intel Xeon).", "rev-vdW-DF2 single point on a slab, with a search for lower electronic states, 3 runs (84 to 94 atoms): 73 to 1,215 s each on 16 vCPUs (AMD EPYC, Intel Xeon).", "r²SCAN+rVV10 single point on a slab, with a search for lower electronic states, 2 runs (84 to 94 atoms): 220 to 1,458 s each on 16 vCPUs (AMD EPYC, Intel Xeon).", "optB88-vdW single point on a slab, with a search for lower electronic states, 2 runs (84 to 94 atoms): 70 to 240 s each on 16 vCPUs (AMD EPYC, Intel Xeon).", "RPBE single point on a slab, with a search for lower electronic states, 2 runs (84 to 94 atoms): 78 to 80 s each on 16 vCPUs (AMD EPYC).", "rev-vdW-DF2 force constants of an adsorbate by finite differences in the DFT code, 2 runs (94 atoms): 703 to 943 s each on 16 vCPUs (AMD EPYC)."]}